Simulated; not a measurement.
{"formula": "Hf4CoGa", "space_group": "I422", "property": "relaxed structure and formation energy", "method": {"name": "r²SCAN", "program": "dft", "known_error": "On magnetic metals in our tests, it missed measured formation enthalpies by 0.08 eV per atom and volumes by 2% on average. Its competing phases and elements may have used any of our builds. Put on one zero, their energies agreed within 0.13 meV per atom in nine of ten, but about one magnetic run in fifty ended in another state."}, "notes": ["A learned potential took the relaxation's first steps, and DFT finished it. No distortion of lower symmetry was looked for, except any that an order of spins or orbitals brings, so the crystal may be unstable against one.", "The values with spin–orbit coupling rest on a further run, with no atom moved and the spins started along c. All the others leave it out.", "The hull is built from a list of measured and predicted phases of these elements, in the same method. Most of those were relaxed by a learned potential and then loosely by DFT, which in a few left the potential's cell as it was.", "In our tests the cohesive energies of 22 transition metals missed by 0.4 eV per atom on average, and a compound carries its elements' errors in proportion.", "The states at the Fermi level are averaged over about 0.1 eV.", "The formation energy is relative to hcp Hf, ferromagnetic fcc Co (lower in r²SCAN than its usual form) and α-Ga.", "r²SCAN puts the magnetic metals Cr, Fe and Co too low in energy beside many of their compounds, so one that has been made can seem unstable, most of all where that element is among its competing phases. In our tests, the formation energies of CoSb, Co₂P, Zr₂Co, HfCo₂, FeGe, FeSi and Cr₃Si lay about 0.1 to 0.2 eV per atom above measured ones, but those of Pt's alloys with Cr or Fe (CrPt₃, FePt, FePt₃ and Fe₃Pt) lay about as far below.", "r²SCAN can give a metal moments that are too large, or that the real one lacks, and can choose the wrong order."], "structure": {"cell": {"a": 6.532, "c": 5.254}, "sites": [["Hf", "8j", 0.1605, 0.6605, 0.25], ["Co", "2a", 0, 0, 0], ["Ga", "2b", 0, 0, 0.5]], "relaxed_in": "r²SCAN", "before_relaxation": {"source": "a calculated one from the Open Quantum Materials Database", "space_group": "I422", "cell": {"a": 6.529, "c": 5.224}, "sites": [["Hf", "8j", 0.1603, 0.6603, 0.25], ["Co", "2a", 0, 0, 0], ["Ga", "2b", 0, 0, 0.5]]}}, "values": {"formation_energy_eV_per_atom": -0.278, "energy_above_hull_meV_per_atom": 92, "cohesive_energy_eV_per_atom": 5.78, "band_gap_eV": 0.0, "states_at_fermi_level_per_eV_per_atom": 0.73, "unenhanced_sommerfeld_coefficient_mJ_per_K2_per_mol_of_atoms": 1.73, "density_g_per_cm3": 12.48, "volume_Å3_per_atom": 18.68, "magnetic_order": "ferromagnetic", "kind_of_order_is_decided_in_this_method": true, "net_moment_μB_per_formula_unit": 0.52, "formation_energy_with_spin_orbit_eV_per_atom": -0.283, "band_gap_with_spin_orbit_eV": 0.0, "states_at_fermi_level_with_spin_orbit_per_eV_per_atom": 0.77, "dimensions_of_bonding": 3, "is_polar": false, "nearest_neighbours_Å": {"Co–Ga": 2.63, "Hf–Co": 2.78}, "neighbours": {"Hf": "2 Co at 2.78 Å, 2 Ga at 2.78 Å and 11 Hf at 2.96 to 3.47 Å", "Co": "2 Ga at 2.63 Å and 8 Hf at 2.78 Å", "Ga": "2 Co at 2.63 Å and 8 Hf at 2.78 Å"}, "lowest_mixture_of_other_formulas": [{"formula": "Hf2Ga", "space_group": "I4/mcm", "share_of_atoms": 0.5, "formation_energy_eV_per_atom": -0.466, "structure_is_from": "the Materials Project"}, {"formula": "HfCo", "space_group": "Pm-3m", "share_of_atoms": 0.333, "formation_energy_eV_per_atom": -0.412, "structure_is_from": "the Materials Project"}, {"formula": "Hf", "share_of_atoms": 0.167}], "energy_above_that_mixture_meV_per_atom": 92}, "notes_on_the_results": {"notes": ["Another structure of this formula, one from Alexandria in space group P4/mcc, lies 42 meV per atom below the crystal. That structure has a formation energy of −0.320 eV per atom and 18.8 Å³ per atom, and is listed with 12 atoms in its primitive cell. On its own mesh of k-points, that structure's gap is zero in r²SCAN."]}, "run_times": {"relaxation_and_ground_state": ["The learned potential PET-OMat, first guess at the structure, which DFT may not use (6 atoms): 7 s on 4 vCPUs (AMD EPYC).", "r²SCAN single point, 7 runs: from 13 s (6 atoms, 360 k-points, light settings) to 1.9 min (12 atoms, 180 k-points, spin-polarised, light settings) on 4 vCPUs (Intel Xeon), summing to 6.5 min.", "r²SCAN single point, 7 runs (spin-polarised): from 36 s (6 atoms, 12×12×12 k-mesh) to 4.2 min (24 atoms, 432 k-points) on 16 vCPUs (Intel Xeon), summing to 13 min.", "r²SCAN relaxation, 3 runs (spin-polarised): from 29 s (6 atoms, 7×7×7 k-mesh, 5 steps) to 5.8 min (24 atoms, 90 k-points, 6 steps) on 16 vCPUs (Intel Xeon), summing to 9.3 min.", "r²SCAN single point with band energies (6 atoms, 12×12×12 k-mesh, bands at 216 k-points, spin-polarised): 45 s on 16 vCPUs (Intel Xeon).", "r²SCAN single point with density of states (6 atoms, 6×6×6 k-mesh, 12×12×12 k-mesh for the density of states, spin-polarised): 45 s on 4 vCPUs (Intel Xeon).", "r²SCAN+SOC single point with density of states (6 atoms, 6×6×6 k-mesh, 12×12×12 k-mesh for the density of states): 63 s on 16 vCPUs (Intel Xeon).", "Together these used 6.8 vCPU-hours."]}}